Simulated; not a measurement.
{"formula": "SrSn3S4", "space_group": "Pm", "property": "band gap", "method": {"name": "HSE06, without phonons or spin–orbit coupling, but for the values that name the coupling", "program": "dft", "known_error": "In our tests on 150 semiconductors to which it gave 1 to 4 eV, HSE06 missed the measured gap by 0.3 eV on average, and was up to about 1 eV too narrow in ionic ones."}, "notes": ["HSE06's band edges were sought on its k-mesh, at points where the ground state's bands lie at or near their edges, and where its own levels pointed to a narrower gap. So a place that symmetry doesn't fix is usually taken from those bands, and is only rough.", "The change that spin–orbit coupling makes to the gap is from HSE06 made self-consistent with it.", "In our tests on 16 gaps under 4 eV, HSE06 with the coupling was 0.2 eV narrower than measured on average, and it can be 1 eV narrower in an ionic crystal.", "Coordinates of k are in the reciprocal axes of the conventional cell."], "caution": "The crystal's structure or ground state is in some doubt; see the notes after the results.", "values": {"band_gap_eV": 1.55, "gap_type": "indirect", "valence_top_at": "Γ", "conduction_bottom_at": "near k = (0.18, 0, −0.27)", "least_direct_gap_eV": 1.59, "least_direct_gap_at": "near k = (0.15, 0, −0.23)", "band_gap_with_spin_orbit_eV": 1.47, "gap_type_with_spin_orbit": "indirect, but nearly direct", "least_direct_gap_with_spin_orbit_eV": 1.48}, "structure": {"cell": {"a": 6.173, "b": 4.136, "c": 8.288, "beta": 111.85}, "sites": [["Sr", "1a", 0, 0, 0], ["Sn", "1a", 0.4465, 0, 0.5066], ["Sn", "1b", 0.4094, 0.5, -0.0634], ["Sn", "1b", 0.8704, 0.5, 0.4354], ["S", "1a", 0.116, 0, 0.6371], ["S", "1a", 0.6066, 0, 0.1368], ["S", "1b", 0.1704, 0.5, 0.2889], ["S", "1b", 0.6764, 0.5, 0.776]], "relaxed_in": "r²SCAN+rVV10", "starting_structure": "a calculated one from the Alexandria database"}, "ground_state": {"method": "r²SCAN+rVV10", "program": "dft", "energy_above_hull_meV_per_atom": 39, "band_gap_eV": 1.3, "band_gap_with_spin_orbit_eV": 1.22, "magnetic_order": "none"}, "notes_on_the_results": {"notes": ["At their nearest, the two edges' k-points lie 0.23 Å⁻¹ apart.", "The remaining notes are on the crystal's structure and ground state.", "The crystal's relaxation moved far from the starting structure.", "Another structure of this formula, one from OQMD in space group Pm too but with its atoms arranged differently, lies 6 meV per atom below the crystal."]}, "run_times": {"this_property": ["HSE06 single point with band energies, 2 runs (8 atoms): 12 s (24 k-points, bands at 2 k-points) and 26 s (96 k-points, bands at 5 k-points) on 16 vCPUs (AMD EPYC).", "HSE06+SOC single point with band energies (8 atoms, 24 k-points, bands at 2 k-points): 61 s on 16 vCPUs (AMD EPYC).", "Together these used 26 vCPU-minutes."]}}